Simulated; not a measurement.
{"formula": "Zn3Cr3O8", "space_group": "R-3m", "property": "plasma frequency and Fermi velocity", "method": {"name": "r²SCAN+U (U = 1 eV on Cr)", "program": "The DFT code and BoltzTraP2 26.3.1", "known_error": "In our tests on 28 metals, its plasma frequencies missed the measured ones by 13% in the median and were mostly too high, most of all in the magnets Fe and FeSn, at 1.7 and 2.6 times the measured."}, "notes": ["BoltzTraP2 interpolated the bands from 417 irreducible k-points. The sums over the Fermi surface are at 300 K, without spin–orbit coupling. The plasma frequency is Drude's, unscreened. All electrons are taken to have one mean free path λ, which isn't calculated. Correlations that make electrons heavier are left out.", "These figures depend on the U, and this method can leave a real Mott insulator metallic.", "These are the figures of the magnetic order that is given, and can change much with that order.", "The remaining notes are on the crystal's structure and ground state.", "r²SCAN+U can choose the wrong magnetic order, or give one to a crystal that really has none."], "caution": "Some of these results are doubtful; see the notes after them.", "structure": {"cell": {"a": 5.9, "c": 14.433}, "sites": [["Zn", "3a", 0, 0, 0], ["Zn", "6c", 0, 0, 0.3778], ["Cr", "9d", 0.5, 0, 0.5], ["O", "6c", 0, 0, 0.2399], ["O", "18h", 0.1543, 0.8457, 0.093]], "relaxed_in": "r²SCAN+U (U = 1 eV on Cr)", "starting_structure": "a calculated one from the Alexandria database"}, "values": {"plasma_frequency_eV": 0.92, "rms_fermi_velocity_1e5_m_per_s": 1.08, "resistivity_times_mean_free_path_1e-16_ohm_m2": 66.2, "lowest_plasma_frequency_eV": 0.81, "highest_plasma_frequency_eV": 1.11, "resistivity_times_mean_free_path_along_best_axis_1e-16_ohm_m2": 49.8, "resistivity_times_mean_free_path_along_worst_axis_1e-16_ohm_m2": 79.2, "spin_polarisation_of_current_percent": 100}, "ground_state": {"method": "r²SCAN+U", "program": "dft", "energy_above_hull_meV_per_atom": 28, "magnetic_order": "ferromagnetic"}, "notes_on_the_results": {"notes": ["The plasma frequency is 0.81 eV in the ab plane and 1.11 along c, with a root mean square of 0.92.", "The resistivity times λ is 79.2 × 10⁻¹⁶ Ω m² in the ab plane and 49.8 along c, with a harmonic mean of 66.2.", "The mean plasma frequency is 0.92 eV for the majority spin and 0.00 eV for the minority spin, which add in squares. In these sums the two spins have 0.29 and 0.00 states per eV and atom. With one relaxation time, the current's spin polarisation is 100%, in favour of the majority spin.", "In this method it has few carriers, whose number rests on a slight overlap of the bands, so these figures are only rough.", "The remaining notes are on the crystal's structure and ground state.", "The crystal comes out as a metal with its U, which suits insulators: a U favours moments, and an order of charges or orbitals that would open a gap can be missed."]}, "run_times": {"this_property": ["r²SCAN+U single point with band energies, 5 runs (14 atoms, 784 k-points, spin-polarised): from 16 s (bands at 65 k-points) to 40 s (bands at 417 k-points) on 16 vCPUs (AMD EPYC), summing to 2.4 min.", "BoltzTraP2, band interpolation and Boltzmann transport, 3 runs (14 atoms, 5 bands): from 3 s (65 irreducible k-points) to 4 s (417 irreducible k-points) on 4 vCPUs (Intel Xeon), summing to 10 s.", "Together these used 39 vCPU-minutes."]}}